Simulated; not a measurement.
{"formula": "NiGa(BO3)2", "space_group": "P-1", "property": "relaxed structure and formation energy", "method": {"name": "r²SCAN+U (U = 2.4 eV on Ni)", "program": "dft", "known_error": "On oxides and halides with a U in our tests, it missed measured formation enthalpies by 0.03 eV per atom and volumes by 1% on average. Its competing phases and elements may have used one too. Put on one zero, their energies agreed within 0.13 meV per atom in nine of ten, but about one magnetic run in fifty ended in another state."}, "notes": ["A learned potential took the relaxation's first steps, and DFT finished it. No distortion of lower symmetry was looked for, except any that an order of spins or orbitals brings, so the crystal may be unstable against one.", "The hull is built from a list of measured and predicted phases of these elements, in the same method. Most of those were relaxed by a learned potential and then loosely by DFT, which in a few left the potential's cell as it was.", "The energies of the metals with a U, and of O₂, F₂ and Cl₂, each have a shift that is fitted to measured formation enthalpies.", "A label such as O1 counts that element's sites, in the structure's order.", "Our list of phases has no other structure of this formula, so none was compared.", "Its gap is called direct or indirect in the zone of the magnetic cell, which is twice as large as the crystal's primitive cell and folds its bands.", "In our tests on oxides, the gap in r²SCAN with a U missed measured ones by 0.5 eV on average, and was about as often too wide as too narrow.", "r²SCAN+U can choose the wrong magnetic order, or give one to a crystal that really has none.", "With a U, an order of the d orbitals can distort a crystal far more than it really does."], "caution": "Some of these results are doubtful; see the notes after them.", "structure": {"cell": {"a": 4.498, "b": 4.539, "c": 5.34, "alpha": 89.67, "beta": 65.57, "gamma": 61.73}, "sites": [["Ni", "1a", 0, 0, 0], ["Ga", "1g", 0, 0.5, 0.5], ["B", "2i", 0.4901, 0.7566, 0.2446], ["O", "2i", 0.1947, 0.0555, 0.2426], ["O", "2i", 0.2045, 0.2399, 0.7551], ["O", "2i", 0.4808, 0.4617, 0.2578]], "relaxed_in": "r²SCAN+U (U = 2.4 eV on Ni)", "before_relaxation": {"source": "a calculated one from the Alexandria database", "space_group": "R-3", "cell": {"a": 4.622, "c": 14.335}, "sites": [["Ni", "3a", 0, 0, 0], ["Ga", "3b", 0, 0, 0.5], ["B", "6c", 0, 0, 0.2503], ["O", "18f", 0.0003, 0.2999, 0.25]]}}, "values": {"formation_energy_eV_per_atom": -2.08, "energy_above_hull_meV_per_atom": 60, "band_gap_eV": 0.54, "gap_is_direct": false, "least_direct_gap_eV": 0.68, "density_g_per_cm3": 4.81, "volume_Å3_per_atom": 8.49, "magnetic_order": "antiferromagnetic", "kind_of_order_is_decided_in_this_method": true, "net_moment_μB_per_formula_unit": 0.0, "dimensions_of_bonding": 3, "is_polar": false, "nearest_neighbours_Å": {"B–O": 1.36, "Ni–O": 1.91, "Ga–O": 1.93}, "neighbours": {"Ni": "6 O (2 at 1.91, 2 at 1.92 and 2 at 2.12 Å) [NiO₆ octahedron, uneven bonds]", "Ga": "6 O (2 at 1.93 and 4 at 2.02 Å) [GaO₆ octahedron]", "B": "3 O (1 at 1.36 and 2 at 1.38 Å)", "O1": "1 B at 1.38 Å, 1 Ni at 1.91 Å and 1 Ga at 2.02 Å", "O2": "1 B at 1.38 Å, 1 Ni at 1.92 Å and 1 Ga at 2.02 Å", "O3": "1 B at 1.36 Å, 1 Ga at 1.93 Å and 1 Ni at 2.12 Å"}, "shortest_distances_of_other_pairs_Å": {"Ni–Ga": 3.49}, "lowest_mixture_of_other_formulas": [{"formula": "Ni2GaO2(BO3)", "space_group": "Pbam", "share_of_atoms": 0.45, "formation_energy_eV_per_atom": -1.942, "structure_is_from": "the Materials Project"}, {"formula": "B2O3", "space_group": "P3_121", "share_of_atoms": 0.25, "formation_energy_eV_per_atom": -2.632, "structure_is_from": "the Materials Project"}, {"formula": "GaBO3", "space_group": "R-3c", "share_of_atoms": 0.25, "formation_energy_eV_per_atom": -2.432, "structure_is_from": "the Materials Project"}, {"formula": "O2", "share_of_atoms": 0.05}], "energy_above_that_mixture_meV_per_atom": 60}, "notes_on_the_results": {"notes": ["The crystal's relaxation began in space group R-3 with 10 atoms in the primitive cell, and didn't keep that symmetry.", "Through its 6 O, Ni shares corners with 6 Ga and 6 B. Through its 6 O, Ga shares corners with 6 Ni and 6 B. Through its 3 O, B shares corners with 3 Ni and 3 Ga.", "The formation energy is relative to Ni's fitted energy, α-Ga, α-rhombohedral B and O₂'s fitted energy.", "The starting structure's symmetry leaves electrons in a partly filled degenerate level, so strains that split it were tried too, and led to this state.", "Occupations of the d shells' natural orbitals, out of 1 for each spin, with U = 2.4 eV on Ni: Ni, majority 1.00 × 3, 0.99, 0.62 and minority 1.00 × 3, 0.30, 0.20.", "The electrons with a U may settle in several states, and this is the lowest that a search found in this cell. The orbitals with a U have less symmetry than the starting structure, and the atoms were free to follow."]}, "run_times": {"relaxation_and_ground_state": ["The learned potential PET-OMat, first guess at the structure, which DFT may not use (10 atoms): 16 s on 4 vCPUs (AMD EPYC).", "r²SCAN+U single point, 10 runs: from 9 s (10 atoms, 400 k-points, light settings) to 18 s (10 atoms, 100 k-points, spin-polarised) on 4 vCPUs (AMD EPYC), summing to 2.4 min.", "r²SCAN+U single point, 34 runs (spin-polarised): from 7 s (10 atoms, 8×8×8 k-mesh, light settings) to 39 s (40 atoms, 128 k-points, light settings) on 16 vCPUs, summing to 7.4 min.", "r²SCAN+U search for the lowest filling of the orbitals, 3 runs (spin-polarised, light settings): from 5 s (10 atoms, 25 k-points) to 27 s (10 atoms, 40 k-points) on 4 vCPUs (AMD EPYC), summing to 51 s.", "r²SCAN+U relaxation, 7 runs (10 atoms, spin-polarised): from 16 s (448 k-points, 6 steps) to 76 s (448 k-points, 18 steps) on 16 vCPUs (AMD EPYC), summing to 4.5 min.", "r²SCAN+U single point with band energies, 3 runs (20 atoms, 240 k-points, spin-polarised): from 24 s (bands at 30 k-points) to 52 s (bands at 365 k-points) on 16 vCPUs (AMD EPYC), summing to 1.9 min.", "Together these used 3.9 vCPU-hours."]}}